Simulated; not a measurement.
{"formula": "Ti6AuBi", "space_group": "Pm-3", "property": "Mössbauer parameters", "of": {"nucleus": "197Au"}, "method": {"name": "r²SCAN", "program": "dft", "known_error": "Those of linear gold(I) were 11 to 38% too small, and those of square-planar gold(III) up to 1.9 mm/s off, most of all where the measured one is near zero. These runs use the DFT code's usual PAW data, as the ground state did."}, "notes": ["The hyperfine field rests on the calculated magnetic order, leaves out its orbital and dipolar parts, which can be as large, and isn't given as a value. It has hardly been tested at this nucleus, and may be several times off.", "Spin–orbit coupling is left out, which can move the gradients at and beside Au and Bi. In our tests it moved some heavy elements' by next to nothing, and Bi's in Bi₂Se₃ by over half.", "The gradients are those of the magnetic state, whose order, uneven filling of the orbitals or slight distortion can give a site a gradient or an asymmetry that the structure's symmetry forbids.", "The line was fitted to shifts from −1.47 to +2.45 mm/s, so one outside that range may be further off."], "caution": "The crystal's structure or ground state is in some doubt; see the notes after the results.", "structure": {"cell": {"a": 5.193}, "sites": [["Ti", "6f", 0.2402, 0, 0.5], ["Au", "1a", 0, 0, 0], ["Bi", "1b", 0.5, 0.5, 0.5]], "relaxed_in": "r²SCAN", "starting_structure": "a calculated one from the Open Quantum Materials Database"}, "values": {"sites": {"Au": {"isomer_shift_mm_per_s": null, "quadrupole_splitting_mm_per_s": -0.11, "Vzz_1e21_V_per_m2": -1.04, "asymmetry": 0, "Vzz_axis": "along ⟨111⟩", "contact_hyperfine_field_T": null}}}, "ground_state": {"method": "r²SCAN", "program": "dft", "energy_above_hull_meV_per_atom": 16, "magnetic_order": "antiferromagnetic", "kind_of_order_is_decided_in_this_method": false}, "notes_on_the_results": {"notes": ["The parameters are for atoms at rest. Velocities are for the γ ray of 77.3 keV. The splitting has the sign of eQVzz, for the ground level's tabulated quadrupole moment Q of +547 mb (Stone, IAEA, INDC(NDS)-0833, 2021).", "At Au the isomer shift comes out as +5.27 mm/s.", "At Au the calculation gives a contact hyperfine field of zero.", "By Löwdin's projections in the DFT code, Au's d orbitals hold 9.45 electrons, and dxy + dx²−y² − (dxz + dyz)/2 − dz² is 0.00, with z along the axis of Vzz. These counts move charge from anions to cations, so they compare only between sites with like neighbours, and to about 0.03 electron. A positive imbalance makes Vzz more positive, but uneven p orbitals, which aren't counted, often outweigh it.", "The isomer shift is against a source in Pt, from the density at the nucleus by a straight line that is fitted to the measured shifts of 12 sites. It misses those by nearly a fifth of their range, so the shift isn't given as a value.", "The structure's symmetry would allow no gradient at Au, but the magnetic order, or a distortion too slight to be shown, breaks that symmetry.", "The remaining notes are on the crystal's structure and ground state.", "The magnetic order is undecided, since the lowest states are too close to rank with confidence. Only some starts reach its moments, and DFT often gives such a metal moments that the real one lacks, so this one's may not be real."]}, "run_times": {"this_property": ["r²SCAN single point with electric field gradients (16 atoms, 9×9×9 k-mesh, spin-polarised): 77 s on 16 vCPUs (AMD EPYC).", "r²SCAN single point with electric field gradients on a coarser k-mesh as a check (16 atoms, 7×7×7 k-mesh, spin-polarised): 2.5 min on 16 vCPUs (Intel Xeon).", "r²SCAN single point (16 atoms, 7×7×7 k-mesh, spin-polarised): 37 s on 16 vCPUs (AMD EPYC).", "Together these used 71 vCPU-minutes."]}}